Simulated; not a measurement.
{"formula": "NbCoSi", "space_group": "Pnma", "property": "optical response and colour of a metal", "method": {"name": "r²SCAN", "program": "dft", "known_error": "In our tests on 21 metals, its reflectance near 633 nm missed the measured one by 4 percentage points in the median, but by 19 to 28 in copper, TiN and AuAl₂, and in an earlier test by 38 in VN."}, "notes": ["The spectrum is that of independent particles, without local fields or spin–orbit coupling. The free electrons' damping isn't calculated, but taken as 0.1 eV. The transitions between bands are smeared by 0.1 eV, and their lifetimes, which would smooth peaks and dips, are left out.", "A reflectance is a flat surface's at normal incidence, and the colour is that of its mirror reflection in daylight. They and ε are means over polarisations. The film is free-standing and has that mean ε, and the sunlight is AM1.5G. The sphere is far smaller than the wavelength, and a value for a range is a mean over photon energy.", "The lowest plasmon is taken as the first energy at which ε₁ rises through zero with an ε₂ under 2, or under 5 if that zero is sharp. The strongest peak of energy loss can lie far higher. Over 8 eV ε₁ often grazes zero, so the plasmon can be many eV wide, and another zero could have counted. Its energy hasn't been tested against measurement."], "structure": {"cell": {"a": 6.214, "b": 3.638, "c": 6.998}, "sites": [["Nb", "4c", 0.0192, 0.25, 0.1805], ["Co", "4c", 0.14, 0.25, 0.5633], ["Si", "4c", 0.276, 0.25, 0.8835]], "relaxed_in": "r²SCAN", "starting_structure": "a calculated one from the Materials Project"}, "values": {"unscreened_plasma_energy_of_free_electrons_eV": 1.63, "least_unscreened_plasma_energy_over_polarisations_eV": 1.3, "polarisation_of_plasmon_and_onset": "along b", "lowest_plasmon_eV": 21.64, "interband_onset_eV": null, "reflectance_percent": {"450 nm": 53, "550 nm": 55, "633 nm": 55, "650 nm": 55}, "permittivity_at_633_nm": {"ε1": 6.0, "ε2": 27}, "interband_ε2": {"0.5 eV": 36, "0.75 eV": 35, "1 eV": 38, "1.25 eV": 44, "1.5 eV": 33, "2 eV": 26, "3 eV": 15, "5 eV": 12}, "colour_CIELAB": {"L*": 79, "a*": 0, "b*": 2, "C*": 2}, "sunlight_absorbed_by_an_opaque_piece_percent": 43, "daylight_through_a_10_nm_film_percent": 18, "width_of_hyperbolic_range_eV": 0.0, "absorption_of_a_small_sphere_in_water_um2_per_um3": {"400 to 700 nm": 12, "700 to 1350 nm": 3.4}, "mean_interband_ε2_from_800_to_2500_nm": 37}, "ground_state": {"method": "r²SCAN", "program": "dft", "energy_above_hull_meV_per_atom": 0, "magnetic_order": "none"}, "notes_on_the_results": {"notes": ["The free electrons' plasma energy is 1.63 eV (1.3 along a, 1.9 along b and 1.7 along c). The plasmon is given for light polarised along b, where the crystal conducts best. That polarisation's ε₁ first rises through zero at 0.16 eV, but with an ε₂ of 129 that is too damped to count as a plasmon. The lowest zero that is sharp, or has little loss, is the plasmon at 21.64 eV.", "Up to 8 eV, the mean ε₂ of the transitions between bands has a local peak of 44 at 1.2 eV. For light polarised along b, the ε₂ of the transitions between bands is already over 1 at 0.3 eV, the lowest energy that is looked at, so no onset is given. A clear window, in which it stays under 1 just above the plasmon, is looked for only where the plasmon lies under 5 eV.", "At 633 nm, depending on the polarisation, it reflects 53% along a, 57% along b and 57% along c, a contrast of 4 points.", "The absorption of a small sphere of it in water has no strong, clear peak between 0.5 and 5 eV, but rises to 38 μm² per μm³ by 5 eV. The sphere's plasmon needs ε₁ near −3.5 and a small ε₂.", "From 5.75 eV to 8 eV, the highest that is looked at, ε₁ is negative for one polarisation and positive for another, and that is the widest of several such stretches. But to count as hyperbolic it has to be larger in size than ε₂ in both, and no such range is 0.05 eV wide. Within that stretch it comes nearest at 7.44 eV, where ε is 0.09 + 7.0i along a, −1.1 + 6.2i along b and 1.2 + 6.7i along c."]}, "run_times": {"this_property": ["r²SCAN single point with independent-particle optics (12 atoms, 400 k-points, 90 empty bands): 24 min on 4 vCPUs (AMD EPYC)."]}}